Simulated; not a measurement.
{"formula": "YMn4S8", "space_group": "R-3m", "property": "band gap", "method": {"name": "HSE06, without phonons or spin–orbit coupling", "program": "dft", "known_error": "In our tests HSE06 and r²SCAN disagreed on which magnets are half-metals, as on Co₂MnSi and Co₂FeSi, and we have no test of one spin's gap against measurement."}, "notes": ["HSE06 exaggerates a metal's splitting of the spins, and can make a half-metal of one that really has no such gap, or no moments.", "The calculation keeps the crystal's symmetry, so it could miss a gap that needs orbitals or charges to order, or atoms to pair.", "The remaining notes are on the crystal's structure and ground state.", "Without a U, r²SCAN can turn an insulating sulfide or selenide with moments into a metal, as r²SCAN did GaV₄S₈ in our tests, though most such metals had no gap in HSE06 either.", "r²SCAN can give a metal moments that are too large, or that the real one lacks, and can choose the wrong order."], "caution": "The crystal's structure or ground state is in some doubt; see the notes after the results.", "structure": {"cell": {"a": 7.036, "c": 19.077}, "sites": [["Y", "3a", 0, 0, 0], ["Mn", "3b", 0, 0, 0.5], ["Mn", "9d", 0.5, 0, 0.5], ["S", "6c", 0, 0, 0.234], ["S", "18h", 0.1623, 0.8377, 0.0964]], "relaxed_in": "r²SCAN", "starting_structure": "a calculated one from the Alexandria database"}, "values": {"band_gap_eV": 0.0, "gap_of_one_spin_eV": 1.68}, "ground_state": {"method": "r²SCAN", "program": "dft", "energy_above_hull_meV_per_atom": 66, "band_gap_eV": 0.0, "magnetic_order": "ferrimagnetic", "kind_of_order_is_decided_in_this_method": false}, "notes_on_the_results": {"notes": ["It is a half-metal in HSE06: the minority spin has a gap of 1.68 eV, with the Fermi level about 0.5 eV above the gap's lower edge.", "In r²SCAN it isn't a half-metal.", "The remaining notes are on the crystal's structure and ground state.", "The magnetic order is undecided, since the lowest states are too close to rank with confidence.", "The Mn ions lie on a symmetry axis and, by a rough count from the net moment, may have their d level partly filled, and no run started from a Jahn–Teller distortion that alternates from ion to ion. So r²SCAN could have missed a gap that needs such a distortion, or an order of the orbitals or charges."]}, "run_times": {"this_property": ["HSE06 single point with band energies (13 atoms, 4×4×4 k-mesh, bands at 3 k-points, spin-polarised): 62 s on 16 vCPUs (AMD EPYC).", "HSE06 single point with band energies (13 atoms, 4×4×4 k-mesh, bands at 3 k-points, spin-polarised): 38 s on 32 vCPUs (AMD EPYC).", "PBEsol+U single point, 6 runs (13 atoms, 2×2×2 k-mesh, spin-polarised): 6 to 13 s each on 4 vCPUs (AMD EPYC), summing to 50 s.", "PBEsol+U search for the lowest filling of the orbitals (13 atoms, 2×2×2 k-mesh, spin-polarised, light settings): 8 s on 4 vCPUs (AMD EPYC).", "Together these used 41 vCPU-minutes."]}}